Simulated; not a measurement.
{"formula": "LaCuS2", "space_group": "P2_1/c", "property": "point defect", "of": {"defect": "interstitial La"}, "method": {"name": "r²SCAN supercell at one k-point, searched from several starting structures in PBEsol, corrected for its size, and set against HSE06's band edges", "program": "VASP 6.6.1, with our DFT code for the band edges and the permittivity, and pydefect 0.10.1 for the correction", "known_error": "This sort of defect wasn't checked systematically, but donors' levels deeper than 0.1 eV were 0.4 eV from measured ones on average, and anion vacancies' 0.6 eV; formation energies were 0.5 eV off for Schottky and Frenkel pairs, nearly all in halides, and a like calculation of neutral oxygen vacancies was 0.8 eV off."}, "notes": ["Charges from +3 to −3 were calculated, in a supercell of 48 atoms whose images lie 9.9 Å apart. There, at one mean-value k-point, away from Γ, VASP relaxed 25 defect structures with PBEsol, and then, with r²SCAN, the best at each charge that the defect held. A relaxation stops, often at its first step in the second functional, once it is predicted to gain under 4 meV more in the first or 8 meV in the second, and that gain is counted. One that runs out of steps may have up to 50 meV left. The size correction (after Kumagai and Oba) uses a static permittivity of 16.2 to 20.0 by axis.", "The remaining notes are on the crystal's structure and ground state.", "A real form can lie above another if it is made at high pressure or temperature. DFT can also misrank two forms, as r²SCAN puts rutile above anatase, and hcp Co above bcc.", "r²SCAN puts Cu's and Ag's filled d levels too high, so such a compound's gap is typically 0.6 to 1.1 eV too narrow, and can close."], "caution": "Some of these results are doubtful; see the notes after them.", "structure": {"cell": {"a": 6.618, "b": 7.311, "c": 6.929, "beta": 98.05}, "sites": [["La", "4e", 0.1898, 0.0534, 0.301], ["Cu", "4e", 0.4258, 0.6608, 0.4496], ["S", "4e", 0.092, 0.7261, 0.4984], ["S", "4e", 0.4156, 0.1173, 0.725]], "relaxed_in": "r²SCAN", "starting_structure": "a measured one from the Crystallography Open Database"}, "values": {"host_band_gap_eV": 2.19, "stable_charges": null, "transition_levels": [{"charges": "+3/+2", "above_valence_band_eV": 1.42, "below_conduction_band_eV": 0.77}, {"charges": "+2/+1", "above_valence_band_eV": null, "below_conduction_band_eV": null}, {"charges": "+1/0", "above_valence_band_eV": null, "below_conduction_band_eV": null}, {"charges": "0/-1", "above_valence_band_eV": 2.04, "below_conduction_band_eV": 0.15}], "formation_energy_with_fermi_level_at_valence_band_top_eV": {"+3": 0.95, "+2": 2.37, "+1": null, "0": 6.15, "-1": 8.19, "-2": 10.67}, "formation_energy_with_fermi_level_in_mid_gap_eV": 4.24, "growth_for_these_energies": {"favours_the_defect": "most", "chemical_potentials_from_elements_at_0_K_eV": {"La": -4.84}, "in_equilibrium_with": ["elemental Cu", "solid La₂S₃ from the Materials Project"]}, "opposite_growth": {"chemical_potentials_from_elements_at_0_K_eV": {"La": -5.92}, "in_equilibrium_with": ["solid La₂CuS₄ from the Materials Project", "solid CuS from the Materials Project"], "adds_to_formation_energy_eV": 1.08}, "unpaired_electrons": {"+3": 0, "+2": 1, "+1": 0, "0": 1, "-1": 0}, "capture_of_a_carrier": {"charge_before": 2, "captures": "hole", "zero_phonon_line_eV": 1.42, "relaxation_energy_eV": 0.11, "mean_phonon_energy_meV": null, "huang_rhys_factor": null, "classical_barrier_to_nonradiative_capture_eV": null, "emission_peak_if_radiative_eV": 1.31, "emission_width_at_300_K_eV": 0.18}}, "ground_state": {"method": "r²SCAN", "program": "our DFT code", "energy_above_hull_meV_per_atom": 12, "magnetic_order": "none"}, "notes_on_the_results": {"notes": ["Aligned by the mean electrostatic potential, HSE06's valence-band top lies 0.55 eV below r²SCAN's, and its conduction-band bottom 0.10 eV above r²SCAN's, whose gap is 1.55 eV with the supercell's settings. Unless it is said below, a deep level stays put while those edges move, so its depth changes by that edge's shift.", "At a charge of +3, it has 5 S at 2.63 to 3.03 Å, and one Cu atom has moved 2.8 Å away from it. At a charge of +2, with one unpaired electron and 64% of the atoms' spin on three La, it has 5 S at 2.69 to 3.04 Å, and one Cu atom has moved 3.3 Å away from it. At a charge of 0, with one unpaired electron and 47% of the atoms' spin on two La and one Cu, it has 5 S at 2.68 to 3.02 Å and 2 Cu at 2.86 to 3.04 Å, and one Cu atom has moved 2.5 Å away from it. At a charge of −1, it has 5 S at 2.69 to 3.07 Å and 2 Cu at 2.84 to 2.90 Å, and one Cu atom has moved 2.5 Å away from it.", "From its element at 0 K, whatever else that would form, it costs 4.84 eV less.", "At a charge of +2 the defect can capture a hole from the valence-band top, which frees 1.42 eV. The atoms then rearrange, by 42.1 amu^½ Å in mass-weighted distance, and give 0.11 eV to phonons, so the emission peaks at 1.31 eV. Of that relaxation, 0.10 eV is the correction for the cell's size, mostly for the ions' polarisation beyond it. The motion and its forces are only those within the cell. An atom moves by 1.5 Å or more, so that distance is too long if a like site lies nearer. They relax too little within the cell for the phonons' energy to be told from noise, but by a classical estimate the band is 0.18 eV wide at half its height at 300 K. The two states' parabolas cross 3.8 eV up, which is the classical barrier to capture without light. Any error in HSE06's gap passes into these energies. One pair of parabolas doesn't describe so long a move, so the phonons' energy, the Huang–Rhys factor and the barrier can't be trusted. With so little relaxation the barrier can't be told from noise either. In our tests in GaN, this method's emission peaks were 0.15 to 0.9 eV too low.", "At a charge of +3 at least one starting structure didn't settle, or rearranged the whole cell, and is left out. Where La has a partly filled d or f shell, its levels are less sure, since r²SCAN misplaces such a shell. Much of the conduction-band bottom lies on La, whose 4f levels r²SCAN misplaces, so the defect's levels are less sure than usual.", "The closed shell at a charge of +1 came out unstable beside a stable open one, from whose structure it wasn't started. So a lower form or spin of it may have been missed, and its energy and levels aren't settled.", "These numbers aren't settled, and are only for information. The charges that came out stable are +3, +2, 0 and −1. With the Fermi level at the valence-band top, the formation energy came out at 4.37 eV at a charge of +1. Counted from the valence-band top, the runs put the level (+2/0) at 1.89 eV.", "With the Fermi level at the valence-band top, the formation energy is 14.23 eV at a charge of −3. By these runs that charge is never stable, and in a larger cell the defect may not keep it.", "At a charge of −2, where it isn't stable, the last carriers may be the band's own, which only so small a cell holds near the defect. The size correction reaches 1.8 eV, so the energy at a charge of +3 is less sure. Its structure at a charge of +1 isn't described here, and may differ by bonds that are broken or made. Each charge's spin was chosen in PBEsol, at a k-point that splits degenerate levels, so a higher one may be the true one. Only its likeliest places were calculated, so a lower one may have been missed. At a charge of +3, +2, 0 and −1 it has pushed one Cu so far that it may have taken that atom's site, and left that atom as the interstitial. The two may then cost less apart. Only the nearest neighbours are listed, so longer bonds may be left out.", "The remaining notes are on the crystal's structure and ground state.", "The crystal lies 12 meV per atom above another structure of this formula, one from our own calculations in space group Pnma."]}, "run_times": {"this_property": ["Our DFT code, r²SCAN single point (16 atoms, 36 k-points): 17 s on 4 vCPUs (AMD EPYC).", "Our DFT code, HSE06 single point (16 atoms, 36 k-points): 2.6 min on 16 vCPUs (AMD EPYC).", "Our DFT code, r²SCAN single point with band energies (16 atoms, 60 k-points, bands at 4 k-points): 18 s on 4 vCPUs (AMD EPYC).", "Our DFT code, r²SCAN DFPT Γ-point phonons, permittivity and Born charges with their ground state (16 atoms, 48 k-points, 5×5×5 k-mesh for the density and further k-points of its own for the field's response): 2.1 min on 16 vCPUs (AMD EPYC).", "pydefect, finite-size charge corrections, 32 runs: 2 to 3 s each on 4 vCPUs, summing to 69 s.", "Its runs, timed or not, include those on the perfect crystal, and any on an element, but not those behind its hull of competing phases."]}}